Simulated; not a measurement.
{"formula": "MgCu2Al5", "space_group": "Immm", "property": "optical response and colour of a metal", "method": {"name": "r²SCAN", "program": "dft", "known_error": "In our tests on 21 metals, its reflectance near 633 nm missed the measured one by 4 percentage points in the median, but by 19 to 28 in copper, TiN and AuAl₂, and in an earlier test by 38 in VN."}, "notes": ["The spectrum is that of independent particles, without local fields or spin–orbit coupling. The free electrons' damping isn't calculated, but taken as 0.1 eV. The transitions between bands are smeared by 0.1 eV, and their lifetimes, which would smooth peaks and dips, are left out.", "A reflectance is a flat surface's at normal incidence, and the colour is that of its mirror reflection in daylight. They and ε are means over polarisations. The film is free-standing and has that mean ε, and the sunlight is AM1.5G. The sphere is far smaller than the wavelength, and a value for a range is a mean over photon energy.", "r²SCAN puts the filled d bands of Cu too high, so any transitions from them begin too low, in a true metal by some tenths of an eV.", "The lowest plasmon is taken as the first energy at which ε₁ rises through zero with an ε₂ under 2, or under 5 if that zero is sharp. The strongest peak of energy loss can lie far higher. Over 8 eV ε₁ often grazes zero, so the plasmon can be many eV wide, and another zero could have counted. Its energy hasn't been tested against measurement."], "caution": "The crystal's structure or ground state is in some doubt; see the notes after the results.", "values": {"unscreened_plasma_energy_of_free_electrons_eV": 6.6, "least_unscreened_plasma_energy_over_polarisations_eV": 5.89, "polarisation_of_plasmon_and_onset": "along a", "lowest_plasmon_eV": 15.05, "interband_onset_eV": null, "reflectance_percent": {"450 nm": 80, "550 nm": 75, "633 nm": 74, "650 nm": 75}, "permittivity_at_633_nm": {"ε1": -24, "ε2": 35}, "interband_ε2": {"0.5 eV": 77, "0.75 eV": 86, "1 eV": 76, "1.25 eV": 62, "1.5 eV": 54, "2 eV": 33, "3 eV": 13, "5 eV": 4.0}, "plasmonic_quality_−ε1/ε2_at_633_nm": 0.7, "colour_CIELAB": {"L*": 89, "a*": 0, "b*": -3, "C*": 3}, "sunlight_absorbed_by_an_opaque_piece_percent": 23, "daylight_through_a_10_nm_film_percent": 10, "width_of_hyperbolic_range_eV": 0.0, "absorption_of_a_small_sphere_in_water_um2_per_um3": {"400 to 700 nm": 6.3, "700 to 1350 nm": 2.2}, "mean_interband_ε2_from_800_to_2500_nm": 72}, "structure": {"cell": {"a": 3.037, "b": 8.024, "c": 10.118}, "sites": [["Mg", "2a", 0, 0, 0], ["Cu", "4j", 0.5, 0, 0.2445], ["Al", "2d", 0.5, 0, 0.5], ["Al", "8l", 0, 0.2181, 0.3609]], "relaxed_in": "r²SCAN", "starting_structure": "a calculated one from the Alexandria database"}, "ground_state": {"method": "r²SCAN", "program": "dft", "energy_above_hull_meV_per_atom": 85, "magnetic_order": "none"}, "notes_on_the_results": {"notes": ["The free electrons' plasma energy is 6.60 eV (7.4 along a, 5.9 along b and 6.5 along c). The plasmon is given for light polarised along a, where the crystal conducts best. With the transitions between bands, the lowest plasmon lies at 15.05 eV, where that polarisation's ε₁ rises through zero and ε₂, with the free electrons' part, is 0.29.", "For light polarised along a, the ε₂ of the transitions between bands is already over 1 at 0.3 eV, the lowest energy that is looked at, so no onset is given. A clear window, in which it stays under 1 just above the plasmon, is looked for only where the plasmon lies under 5 eV.", "At 633 nm, by axis, ε is −35 + 39i along a, −9.2 + 28i along b and −29 + 37i along c. Depending on the polarisation, it reflects 80% along a, 66% along b and 78% along c, a contrast of 15 points by the unrounded values.", "The absorption of a small sphere of it in water has no strong, clear peak between 0.5 and 5 eV, but rises to 72 μm² per μm³ by 5 eV. The sphere's plasmon needs ε₁ near −3.5 and a small ε₂.", "The remaining notes are on the crystal's structure and ground state.", "Started from a learned potential's guess instead, DFT relaxes the crystal into another form, with space group Immm and 16.30 Å³ per atom, which is 20 meV per atom lower, and which the energy above the hull doesn't count."]}, "run_times": {"this_property": ["r²SCAN single point with independent-particle optics (8 atoms, 576 k-points, 288-point k-mesh for the optics, 72 bands, k·p interpolation between the k-points): 62 s on 4 vCPUs (AMD EPYC)."]}}